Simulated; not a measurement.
{"formula": "SrPaMo2O8", "space_group": "I-4", "property": "electric field gradients and quadrupole couplings", "method": {"name": "r²SCAN+U (U = 2.7 eV on Mo)", "program": "dft", "known_error": "In our tests on 74 crystals, none a known magnet or with a U, 83 quadrupole couplings lay typically 10% from the measured ones, but small ones can be far off, and in four salts with nearly degenerate d orbitals Fe's Mössbauer splittings were mostly 1.6 to 3 times too large."}, "notes": ["The gradients are for atoms at rest. Vzz is the tensor's principal value of largest size. A coupling is the size of eQVzz/h, for the isotope's tabulated quadrupole moment Q (Stone, IAEA, INDC(NDS)-0833, 2021). A site's number counts its element's sites in the structure's order.", "Spin–orbit coupling is left out, which can move the gradients at and beside Pa. In our tests it moved some heavy elements' by next to nothing, and Bi's in Bi₂Se₃ by over half.", "The gradients are those of the magnetic state, whose order, uneven filling of the orbitals or slight distortion can give a site a gradient or an asymmetry that the structure's symmetry forbids. Where it makes a site's atoms differ, the largest is given. An NQR line leaves out the hyperfine field of that order, which would split it.", "The remaining notes are on the crystal's structure and ground state.", "Few compounds of Pa have been made, so a missing competing phase is likelier than usual.", "The gap in r²SCAN+U may be too narrow, but a U on Mo or W can also open a gap in a crystal that is really a metal.", "r²SCAN+U can choose the wrong magnetic order, or give one to a crystal that really has none."], "caution": "Some of these results are doubtful; see the notes after them.", "values": {"sites": {"Sr": {"Vzz_1e21_V_per_m2": -0.071, "asymmetry": 0.0, "isotope": "87Sr", "quadrupole_coupling_size_MHz": 0.524, "highest_NQR_line_MHz": 0.087}, "Pa": {"Vzz_1e21_V_per_m2": null}, "Mo1": {"Vzz_1e21_V_per_m2": -10.3, "asymmetry": 0.0, "isotope": "95Mo", "quadrupole_coupling_size_MHz": 5.49, "highest_NQR_line_MHz": 1.65}, "Mo2": {"Vzz_1e21_V_per_m2": 18.2, "asymmetry": 0.0, "isotope": "95Mo", "quadrupole_coupling_size_MHz": 9.66, "highest_NQR_line_MHz": 2.9}, "O1": {"Vzz_1e21_V_per_m2": -4.55, "asymmetry": 0.9, "Vzz_axis": "at 81° to its shortest bond (to Mo)", "isotope": "17O", "quadrupole_coupling_size_MHz": 2.81, "highest_NQR_line_MHz": 0.757}, "O2": {"Vzz_1e21_V_per_m2": 4.85, "asymmetry": 0.12, "Vzz_axis": "at 15° to its shortest bond (to Mo)", "isotope": "17O", "quadrupole_coupling_size_MHz": 3.0, "highest_NQR_line_MHz": 0.898}}}, "structure": {"cell": {"a": 5.29, "c": 11.297}, "sites": [["Sr", "2a", 0, 0, 0], ["Pa", "2c", 0, 0.5, 0.25], ["Mo", "2b", 0, 0, 0.5], ["Mo", "2d", 0, 0.5, 0.75], ["O", "8g", 0.1639, 0.2455, 0.4123], ["O", "8g", 0.1972, 0.7592, 0.8274]], "relaxed_in": "r²SCAN+U (U = 2.7 eV on Mo)", "starting_structure": "a calculated one from the Alexandria database"}, "ground_state": {"method": "r²SCAN+U", "program": "dft", "energy_above_hull_meV_per_atom": 177, "magnetic_order": "ferromagnetic"}, "notes_on_the_results": {"notes": ["In 10²¹ V/m², Vzz comes out as +22.7 (asymmetry 0.00) at Pa. That isn't given as a value, since the f shell may be partly filled, and this calculation can't be relied on for which of its orbitals are filled.", "By Löwdin's projections, O1's p orbital along the axis of Vzz holds 1.70 electrons, and the two across it 1.58 each on average; O2's p orbital along the axis of Vzz holds 1.52 electrons, and the two across it 1.67 each on average. These counts move charge from anions to cations, so they compare only between sites with like neighbours, and to about 0.03 electron. In our tests an imbalance of under 0.2 electron followed the gradient poorly.", "Where the asymmetry is near 1, Vzz's sign and axis say little.", "The remaining notes are on the crystal's structure and ground state.", "The electrons with a U may settle in several states, and this is the lowest that a search found in this cell."]}, "run_times": {"this_property": ["r²SCAN+U single point with electric field gradients (12 atoms, 256 k-points, spin-polarised): 59 s on 4 vCPUs (AMD EPYC).", "r²SCAN+U single point (12 atoms, 256 k-points, spin-polarised): 90 s on 4 vCPUs (Intel Xeon).", "Together these used 9.9 vCPU-minutes."]}}